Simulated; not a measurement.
{"formula": "AlSb0.255P0.745", "space_group": "F-43m", "property": "random alloy", "of": {"alloy": "AlSb1-xPx", "x": 0.745}, "method": {"name": "r²SCAN+rVV10 on a special quasirandom cell of 110 atoms, at 0 K and without the entropy of mixing; the gap is HSE06's without spin–orbit coupling, self-consistent on one k-point, plus what a dense mesh adds in the end members, and with degenerate band edges averaged", "program": "The DFT code, and icet 4.0 for the arrangement", "known_error": "In our tests on 14 alloys of tetrahedral semiconductors, the gap (with spin–orbit coupling, where that was calculated) was on average 0.2 eV narrower than the measured one (mostly at low temperature)."}, "notes": ["The distances are means over each shared site's 4 nearest atoms.", "Our list of phases has no other structure of this formula, so none was compared."], "caution": "Some of these results are doubtful; see the notes after them.", "structure": {"cell": {"a": 5.636}, "sites": [["Al", "4a", 0, 0, 0], [{"Sb": 0.255, "P": 0.745}, "4c", 0.25, 0.25, 0.25]], "relaxed_in": "r²SCAN+rVV10", "starting_structure": "one between the relaxed AlSb and AlP, both begun in the structure of AlSb, which is a measured one from the Crystallography Open Database"}, "values": {"band_gap_eV": 1.72, "band_gap_with_spin_orbit_eV": null, "gap_type": null, "bowing_at_this_x_eV": null, "end_members_gaps_in_this_structure_eV": {"AlSb": 1.76, "AlP": 2.36}, "mixing_energy_meV_per_atom": 45.5, "interaction_parameter_eV_per_shared_site": 0.48, "formation_energy_eV_per_atom": -0.558, "density_g_per_cm3": 3.01, "volume_Å3_per_atom": 22.38, "volume_above_vegards_law_percent": -0.5, "mean_nearest_neighbour_distances_Å": {"Al–Sb": 2.6, "Al–P": 2.39}}, "ground_state": {"method": "r²SCAN+rVV10", "program": "dft", "energy_above_hull_meV_per_atom": 45}, "notes_on_the_results": {"notes": ["The valence top has only 49% of its weight at Γ, unlike an end member's, so the gap counts as neither direct nor indirect. It may be narrower in a larger cell.", "The gap with spin–orbit coupling has no value, since the valence top's levels lie 0.17 eV apart in this cell, and the coupling moves them differently. Taken as it stands, the coupling's change of −0.10 eV would give 1.62 eV.", "The bowing has no value, since a band edge is unlike the end members'. Taken as they stand, the gaps would give 2.59 eV.", "The structure is the supercell's average, in AlSb's symmetry, and the atoms lie up to 0.33 Å from its sites. A learned potential took the relaxation's first steps, and DFT finished it.", "The formation energy is relative to fcc Al, black P (measured enthalpies start from red P or else from white P, which lies higher) and rhombohedral Sb."]}, "run_times": {"this_property": ["r²SCAN+rVV10 single point, 7 runs (2 atoms): from 1 s (1,024 k-points) to 6 s (6×6×6 k-mesh, spin-polarised) on 4 vCPUs, summing to 26 s.", "r²SCAN+rVV10 relaxation, 2 runs (2 atoms, 6×6×6 k-mesh, 4 steps): 6 to 7 s each on 4 vCPUs.", "r²SCAN+rVV10 relaxation (110 atoms, 2×2×2 k-mesh, 4 steps): 12 min on 16 vCPUs (AMD EPYC).", "r²SCAN+rVV10 single point with band energies, 8 runs (2 atoms): from 1 s (6×6×6 k-mesh, bands at 68 k-points) to 3 s (55 k-points, bands at 5 k-points) on 4 vCPUs, summing to 14 s.", "r²SCAN+rVV10 single point with band energies (110 atoms, 1 k-point, bands at 8 k-points): 4.9 min on 16 vCPUs (Intel Xeon).", "r²SCAN+rVV10+SOC single point with band energies, 4 runs (2 atoms): from 4 s (55 k-points, bands at 5 k-points) to 14 s (5×5×5 k-mesh, bands at 9 k-points) on 4 vCPUs, summing to 36 s.", "r²SCAN+rVV10+SOC single point with band energies (110 atoms, 1 k-point, bands at 2 k-points): 45 min on 16 vCPUs (AMD EPYC).", "The learned potential PET-MAD, first guess at the structure, which DFT may not use (2 atoms): 13 s on 4 vCPUs (Intel Xeon).", "The learned potential PET-MAD, relaxations of the shaken end members, with the choice of their supercell (110 atoms): 39 s on 4 vCPUs (Intel Xeon).", "HSE06 single point with band energies, 4 runs (2 atoms, bands at 5 k-points): from 8 s (6×6×6 k-mesh) to 26 s (55 k-points) on 16 vCPUs, summing to 68 s.", "icet and the learned potential PET-MAD, search for a special quasirandom structure, and its relaxation to start DFT from (110 atoms): 35 s on 4 vCPUs (Intel Xeon).", "HSE06 single point with unfolded bands (110 atoms, 1 k-point, bands at 3 k-points): 42 min on 16 vCPUs (AMD EPYC).", "Together these used 28 vCPU-hours.", "Of these, the runs added for a random alloy's supercell used 28 vCPU-hours.", "Its runs, timed or not, include those on its pure end members."]}}